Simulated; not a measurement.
{"formula": "Sc4SnC2S", "space_group": "P-6m2", "property": "plasma frequency and Fermi velocity", "method": {"name": "r²SCAN", "program": "The DFT code and BoltzTraP2 26.3.1", "known_error": "In our tests on 28 metals, its plasma frequencies missed the measured ones by 13% in the median and were mostly too high, most of all in the magnets Fe and FeSn, at 1.7 and 2.6 times the measured."}, "notes": ["BoltzTraP2 interpolated the bands from 300 irreducible k-points. The sums over the Fermi surface are at 300 K, without spin–orbit coupling. The plasma frequency is Drude's, unscreened. All electrons are taken to have one mean free path λ, which isn't calculated. Correlations that make electrons heavier are left out."], "structure": {"cell": {"a": 3.413, "c": 13.357}, "sites": [["Sc", "2g", 0, 0, 0.3682], ["Sc", "2h", "1/3", "2/3", 0.1864], ["Sn", "1a", 0, 0, 0], ["C", "2i", "2/3", "1/3", 0.275], ["S", "1d", "1/3", "2/3", 0.5]], "relaxed_in": "r²SCAN", "starting_structure": "a calculated one from the Open Quantum Materials Database"}, "values": {"plasma_frequency_eV": 3.69, "rms_fermi_velocity_1e5_m_per_s": 6.8, "resistivity_times_mean_free_path_1e-16_ohm_m2": 28.3, "lowest_plasma_frequency_eV": 0.25, "highest_plasma_frequency_eV": 4.52, "resistivity_times_mean_free_path_along_best_axis_1e-16_ohm_m2": 18.9, "resistivity_times_mean_free_path_along_worst_axis_1e-16_ohm_m2": null}, "ground_state": {"method": "r²SCAN", "program": "dft", "energy_above_hull_meV_per_atom": 5, "magnetic_order": "none"}, "notes_on_the_results": {"notes": ["The plasma frequency is 4.52 eV in the ab plane and 0.25 along c, with a root mean square of 3.69. On their own k-mesh, these sums have 0.19 states per eV and atom at the Fermi level.", "The resistivity times λ is 18.9 × 10⁻¹⁶ Ω m² in the ab plane and 3200 along c, with a harmonic mean of 28.3. A product of over 999 isn't given as a value, since it is only rough, and the k-mesh's noise can make it far too low."]}, "run_times": {"this_property": ["r²SCAN single point with band energies, 2 runs (8 atoms, 432 k-points): 18 s (bands at 72 k-points) and 21 s (bands at 120 k-points) on 4 vCPUs (AMD EPYC).", "r²SCAN single point with band energies, 3 runs (8 atoms, 432 k-points): from 10 s to 16 s (both of those: bands at 320 k-points) on 16 vCPUs (AMD EPYC), summing to 37 s.", "BoltzTraP2, band interpolation and Boltzmann transport, 3 runs (8 atoms, 3 bands): from 5 s (72 irreducible k-points) to 5 s (300 irreducible k-points) on 4 vCPUs (AMD EPYC), summing to 15 s.", "Together these used 13 vCPU-minutes."]}}